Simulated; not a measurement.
{"material": "amorphous Zr₀.₆La₀.₄O₁.₁N₀.₄₇ on GaN", "family": "amorphous insulators on GaN and silicon carbide", "design": {"channel": "GaN", "host": "Zr", "guest": "La", "share": 0.4, "nitrogen": 0.3}, "what": "one periodic stack of amorphous Zr₀.₆La₀.₄O₁.₁N₀.₄₇ and GaN(0001), with two interfaces", "formula": "Ga120La16Zr24H18N142O48", "method": "Quenched from the melt with the learned potential PET-MAD, and partly relaxed in r²SCAN with the channel's inner planes held. The barriers use this stack's line-up, HSE06 edges for the channel, and dielectric-dependent PBE0 edges for the vibrating glass. The channel is two mirrored halves, whose backs are capped with hydrogen and face each other across a gap.", "check_against_measurements": {"summary": "Barriers for holes were compared with 18 photoemission values from three groups, mostly of simple oxides on GaN. A change of insulator within one group's values was 0.63 eV off, against 1.03 eV for predicting no change, but among the metal oxides alone it was hardly better than predicting no change. Barriers for electrons failed the same check (1.6 eV off, no better than no change), and oxynitrides, the interface's own dipole and the other properties are unchecked.", "properties": {"barrier for holes": {"bar": "missed, with an error in a change of 0.63 eV, where 0.5 was allowed and predicting no change gives 1.03", "least_change_taken_as_resolved": "0.65 eV"}}, "failed": {"barrier for electrons": "an error in a change of 1.63 eV, against a bar of 0.50 and 1.60 for predicting no change"}}, "known_limit": "Against 12 measured cases on GaN and SiC, ten of this method's conduction edges were within about 0.8 eV, as often high as low. MgO's was about 3 eV too low, and that of an oxide of Al and Ti 1.5 eV too high. So a change in the barrier for electrons between insulators was no better than predicting none.", "caveats": ["By our own rule, a cell is partly crystallised if its cations' strongest Bragg peak is over half a perfect crystal's. Glassy ones have 0.15 to 0.4 of it, and some lie between.", "The hybrid's gaps of these glasses can miss those of real films by about 2 eV either way. Silica's is 9.9 eV against a measured 8.9 (Afanas'ev and Stesmans, 2000), and MgO's barriers on GaN are 2.3 eV for holes and 0.1 for electrons, against a measured 1.2 and 2.8 (Supardan and colleagues, 2019)."], "against_photoemission": "This very pair wasn't compared. In the check's ZrO₂ on GaN, the insulator's conduction edge over the channel's valence edge is 0.32 eV below one group's measured value, and the barrier for holes is 0.75 eV above one group's measured value. Nitrogen moves the valence edge, and this design may miss by another amount.", "quench_ps": 13.8, "partly_crystallised": false, "strongest_bragg_peak_of_the_cations": 0.287, "barriers_ev": {"electrons": 1.012, "holes": -0.156}, "r2scan_gap_at_one_k_point_ev": 1.882, "largest_force_left_ev_angstrom": 0.455, "structure_from_learned_potential": {"lattice_angstrom": [[9.567, 5.524, 0.0], [-9.567, 5.524, 0.0], [0.0, 0.0, 46.303]], "sites_fractional": [["Ga", 0.0039, 0.4957, 0.6102], ["Ga", 0.1513, 0.8263, 0.6071], ["Ga", 0.0021, 0.0062, 0.6084], ["Ga", 0.1657, 0.3356, 0.6073], ["Ga", 0.3403, 0.688, 0.6054], ["Ga", 0.3393, 0.1581, 0.606], ["Ga", 0.4908, 0.4965, 0.6085], ["Ga", 0.6729, 0.8306, 0.6031], ["Ga", 0.484, 0.9762, 0.6069], ["Ga", 0.666, 0.3328, 0.5988], ["Ga", 0.8282, 0.6573, 0.6029], ["Ga", 0.8188, 0.1574, 0.6065], ["N", 0.162, 0.6646, 0.5925], ["N", 0.3255, 0.9873, 0.5921], ["N", 0.1745, 0.1706, 0.5939], ["N", 0.3295, 0.5069, 0.5937], ["N", 0.511, 0.8351, 0.5891], ["N", 0.498, 0.3338, 0.5924], ["N", 0.6596, 0.657, 0.5914], ["N", 0.8361, 0.0024, 0.592], ["N", 0.651, 0.1563, 0.5928], ["N", 0.8387, 0.4937, 0.5909], ["N", 0.9898, 0.8341, 0.5919], ["N", 0.9932, 0.3251, 0.5941], ["Ga", 0.1656, 0.6662, 0.5505], ["Ga", 0.3323, 0.9978, 0.5499], ["Ga", 0.1672, 0.1671, 0.5508], ["Ga", 0.3328, 0.5014, 0.5507], ["Ga", 0.501, 0.8334, 0.5482], ["Ga", 0.4981, 0.3339, 0.5494], ["Ga", 0.6651, 0.665, 0.5494], ["Ga", 0.8347, 0.0006, 0.5499], ["Ga", 0.6647, 0.1633, 0.5494], ["Ga", 0.8364, 0.5005, 0.5488], ["Ga", 0.9996, 0.8347, 0.5499], ["Ga", 0.9994, 0.333, 0.551], ["N", 0.0, 0.5, 0.536], ["N", 0.1667, 0.8333, 0.536], ["N", 0.0, 0.0, 0.536], ["N", 0.1667, 0.3333, 0.536], ["N", 0.3333, 0.6667, 0.536], ["N", 0.3333, 0.1667, 0.536], ["N", 0.5, 0.5, 0.536], ["N", 0.6667, 0.8333, 0.536], ["N", 0.5, 0.0, 0.536], ["N", 0.6667, 0.3333, 0.536], ["N", 0.8333, 0.6667, 0.536], ["N", 0.8333, 0.1667, 0.536], ["Ga", 0.0, 0.5, 0.4938], ["Ga", 0.1667, 0.8333, 0.4938], ["Ga", 0.0, 0.0, 0.4938], ["Ga", 0.1667, 0.3333, 0.4938], ["Ga", 0.3333, 0.6667, 0.4938], ["Ga", 0.3333, 0.1667, 0.4938], ["Ga", 0.5, 0.5, 0.4938], ["Ga", 0.6667, 0.8333, 0.4938], ["Ga", 0.5, 0.0, 0.4938], ["Ga", 0.6667, 0.3333, 0.4938], ["Ga", 0.8333, 0.6667, 0.4938], ["Ga", 0.8333, 0.1667, 0.4938], ["N", 0.1667, 0.6667, 0.48], ["N", 0.3333, 1.0, 0.48], ["N", 0.1667, 0.1667, 0.48], ["N", 0.3333, 0.5, 0.48], ["N", 0.5, 0.8333, 0.48], ["N", 0.5, 0.3333, 0.48], ["N", 0.6667, 0.6667, 0.48], ["N", 0.8333, 1.0, 0.48], ["N", 0.6667, 0.1667, 0.48], ["N", 0.8333, 0.5, 0.48], ["N", 0.0, 0.8333, 0.48], ["N", 1.0, 0.3333, 0.48], ["Ga", 0.1667, 0.6667, 0.4377], ["Ga", 0.3333, 1.0, 0.4377], ["Ga", 0.1667, 0.1667, 0.4377], ["Ga", 0.3333, 0.5, 0.4377], ["Ga", 0.5, 0.8333, 0.4377], ["Ga", 0.5, 0.3333, 0.4377], ["Ga", 0.6667, 0.6667, 0.4377], ["Ga", 0.8333, 1.0, 0.4377], ["Ga", 0.6667, 0.1667, 0.4377], ["Ga", 0.8333, 0.5, 0.4377], ["Ga", 0.0, 0.8333, 0.4377], ["Ga", 1.0, 0.3333, 0.4377], ["N", 0.0, 0.5, 0.4239], ["N", 0.1667, 0.8333, 0.4239], ["N", 0.0, 0.0, 0.4239], ["N", 0.1667, 0.3333, 0.4239], ["N", 0.3333, 0.6667, 0.4239], ["N", 0.3333, 0.1667, 0.4239], ["N", 0.5, 0.5, 0.4239], ["N", 0.6667, 0.8333, 0.4239], ["N", 0.5, 0.0, 0.4239], ["N", 0.6667, 0.3333, 0.4239], ["N", 0.8333, 0.6667, 0.4239], ["N", 0.8333, 0.1667, 0.4239], ["Ga", 0.0, 0.5, 0.3816], ["Ga", 0.1667, 0.8333, 0.3816], ["Ga", 0.0, 0.0, 0.3816], ["Ga", 0.1667, 0.3333, 0.3816], ["Ga", 0.3333, 0.6667, 0.3816], ["Ga", 0.3333, 0.1667, 0.3816], ["Ga", 0.5, 0.5, 0.3816], ["Ga", 0.6667, 0.8333, 0.3816], ["Ga", 0.5, 0.0, 0.3816], ["Ga", 0.6667, 0.3333, 0.3816], ["Ga", 0.8333, 0.6667, 0.3816], ["Ga", 0.8333, 0.1667, 0.3816], ["N", 0.1667, 0.6667, 0.3678], ["N", 0.3333, 1.0, 0.3678], ["N", 0.1667, 0.1667, 0.3678], ["N", 0.3333, 0.5, 0.3678], ["N", 0.5, 0.8333, 0.3678], ["N", 0.5, 0.3333, 0.3678], ["N", 0.6667, 0.6667, 0.3678], ["N", 0.8333, 1.0, 0.3678], ["N", 0.6667, 0.1667, 0.3678], ["N", 0.8333, 0.5, 0.3678], ["N", 0.0, 0.8333, 0.3678], ["N", 1.0, 0.3333, 0.3678], ["H", 0.3333, 1.0, 0.3457], ["H", 0.1667, 0.1667, 0.3457], ["H", 0.3333, 0.5, 0.3457], ["H", 0.5, 0.8333, 0.3457], ["H", 0.6667, 0.6667, 0.3457], ["H", 0.6667, 0.1667, 0.3457], ["H", 0.8333, 0.5, 0.3457], ["H", 0.0, 0.8333, 0.3457], ["H", 1.0, 0.3333, 0.3457], ["Ga", 0.005, 0.506, 0.9976], ["Ga", 0.1704, 0.8399, 0.9989], ["Ga", 0.0056, 0.0091, 0.0005], ["Ga", 0.1704, 0.3388, 0.9988], ["Ga", 0.3334, 0.6646, 0.0038], ["Ga", 0.334, 0.1721, 0.0005], ["Ga", 0.5058, 0.5095, 0.0011], ["Ga", 0.673, 0.8417, 0.001], ["Ga", 0.4993, 0.0012, 0.0105], ["Ga", 0.6659, 0.3337, 0.9968], ["Ga", 0.8353, 0.6696, 0.9995], ["Ga", 0.8409, 0.1743, 0.0002], ["N", 0.1684, 0.6729, 0.0139], ["N", 0.3336, 0.0052, 0.015], ["N", 0.1692, 0.1723, 0.0144], ["N", 0.3357, 0.4997, 0.0152], ["N", 0.5017, 0.8343, 0.0154], ["N", 0.5032, 0.3382, 0.0128], ["N", 0.6726, 0.6739, 0.0147], ["N", 0.8391, 0.0071, 0.0147], ["N", 0.6682, 0.1698, 0.0141], ["N", 0.8339, 0.5003, 0.0117], ["N", 0.0033, 0.8382, 0.0129], ["N", 0.0061, 0.343, 0.0137], ["Ga", 0.1655, 0.6668, 0.056], ["Ga", 0.3303, 0.0003, 0.0575], ["Ga", 0.1665, 0.1677, 0.0562], ["Ga", 0.3331, 0.4982, 0.0568], ["Ga", 0.5006, 0.8312, 0.0579], ["Ga", 0.5011, 0.3341, 0.0554], ["Ga", 0.6678, 0.6673, 0.0564], ["Ga", 0.8346, 0.0011, 0.0564], ["Ga", 0.6702, 0.1704, 0.057], ["Ga", 0.8338, 0.5, 0.0549], ["Ga", 0.9999, 0.8339, 0.0556], ["Ga", 0.002, 0.3357, 0.0556], ["N", 0.0, 0.5, 0.0699], ["N", 0.1667, 0.8333, 0.0699], ["N", 0.0, 0.0, 0.0699], ["N", 0.1667, 0.3333, 0.0699], ["N", 0.3333, 0.6667, 0.0699], ["N", 0.3333, 0.1667, 0.0699], ["N", 0.5, 0.5, 0.0699], ["N", 0.6667, 0.8333, 0.0699], ["N", 0.5, 0.0, 0.0699], ["N", 0.6667, 0.3333, 0.0699], ["N", 0.8333, 0.6667, 0.0699], ["N", 0.8333, 0.1667, 0.0699], ["Ga", 0.0, 0.5, 0.1122], ["Ga", 0.1667, 0.8333, 0.1122], ["Ga", 0.0, 0.0, 0.1122], ["Ga", 0.1667, 0.3333, 0.1122], ["Ga", 0.3333, 0.6667, 0.1122], ["Ga", 0.3333, 0.1667, 0.1122], ["Ga", 0.5, 0.5, 0.1122], ["Ga", 0.6667, 0.8333, 0.1122], ["Ga", 0.5, 0.0, 0.1122], ["Ga", 0.6667, 0.3333, 0.1122], ["Ga", 0.8333, 0.6667, 0.1122], ["Ga", 0.8333, 0.1667, 0.1122], ["N", 0.1667, 0.6667, 0.126], ["N", 0.3333, 1.0, 0.126], ["N", 0.1667, 0.1667, 0.126], ["N", 0.3333, 0.5, 0.126], ["N", 0.5, 0.8333, 0.126], ["N", 0.5, 0.3333, 0.126], ["N", 0.6667, 0.6667, 0.126], ["N", 0.8333, 1.0, 0.126], ["N", 0.6667, 0.1667, 0.126], ["N", 0.8333, 0.5, 0.126], ["N", 0.0, 0.8333, 0.126], ["N", 1.0, 0.3333, 0.126], ["Ga", 0.1667, 0.6667, 0.1683], ["Ga", 0.3333, 1.0, 0.1683], ["Ga", 0.1667, 0.1667, 0.1683], ["Ga", 0.3333, 0.5, 0.1683], ["Ga", 0.5, 0.8333, 0.1683], ["Ga", 0.5, 0.3333, 0.1683], ["Ga", 0.6667, 0.6667, 0.1683], ["Ga", 0.8333, 1.0, 0.1683], ["Ga", 0.6667, 0.1667, 0.1683], ["Ga", 0.8333, 0.5, 0.1683], ["Ga", 0.0, 0.8333, 0.1683], ["Ga", 1.0, 0.3333, 0.1683], ["N", 0.0, 0.5, 0.1821], ["N", 0.1667, 0.8333, 0.1821], ["N", 0.0, 0.0, 0.1821], ["N", 0.1667, 0.3333, 0.1821], ["N", 0.3333, 0.6667, 0.1821], ["N", 0.3333, 0.1667, 0.1821], ["N", 0.5, 0.5, 0.1821], ["N", 0.6667, 0.8333, 0.1821], ["N", 0.5, 0.0, 0.1821], ["N", 0.6667, 0.3333, 0.1821], ["N", 0.8333, 0.6667, 0.1821], ["N", 0.8333, 0.1667, 0.1821], ["Ga", 0.0, 0.5, 0.2244], ["Ga", 0.1667, 0.8333, 0.2244], ["Ga", 0.0, 0.0, 0.2244], ["Ga", 0.1667, 0.3333, 0.2244], ["Ga", 0.3333, 0.6667, 0.2244], ["Ga", 0.3333, 0.1667, 0.2244], ["Ga", 0.5, 0.5, 0.2244], ["Ga", 0.6667, 0.8333, 0.2244], ["Ga", 0.5, 0.0, 0.2244], ["Ga", 0.6667, 0.3333, 0.2244], ["Ga", 0.8333, 0.6667, 0.2244], ["Ga", 0.8333, 0.1667, 0.2244], ["N", 0.1667, 0.6667, 0.2382], ["N", 0.3333, 1.0, 0.2382], ["N", 0.1667, 0.1667, 0.2382], ["N", 0.3333, 0.5, 0.2382], ["N", 0.5, 0.8333, 0.2382], ["N", 0.5, 0.3333, 0.2382], ["N", 0.6667, 0.6667, 0.2382], ["N", 0.8333, 1.0, 0.2382], ["N", 0.6667, 0.1667, 0.2382], ["N", 0.8333, 0.5, 0.2382], ["N", 0.0, 0.8333, 0.2382], ["N", 1.0, 0.3333, 0.2382], ["H", 0.3333, 1.0, 0.2602], ["H", 0.1667, 0.1667, 0.2602], ["H", 0.3333, 0.5, 0.2602], ["H", 0.5, 0.8333, 0.2602], ["H", 0.6667, 0.6667, 0.2602], ["H", 0.6667, 0.1667, 0.2602], ["H", 0.8333, 0.5, 0.2602], ["H", 0.0, 0.8333, 0.2602], ["H", 1.0, 0.3333, 0.2602], ["O", 0.704, 0.8254, 0.6433], ["Zr", 0.4177, 0.8679, 0.881], ["O", 0.1017, 0.1507, 0.7628], ["Zr", 0.6595, 0.6488, 0.6634], ["O", 0.2666, 0.9884, 0.7702], ["La", 0.3054, 0.5911, 0.6695], ["N", 0.6117, 0.0842, 0.8903], ["O", 0.7608, 0.7242, 0.8536], ["N", 0.8462, 0.189, 0.9606], ["O", 0.7942, 0.0026, 0.8492], ["O", 0.2957, 0.2925, 0.7242], ["O", 0.8189, 0.8988, 0.7955], ["Zr", 0.2625, 0.8767, 0.8054], ["O", 0.4171, 0.1279, 0.7269], ["N", 0.3976, 0.8106, 0.6423], ["N", 0.703, 0.6261, 0.7543], ["Zr", 0.8659, 0.8993, 0.8761], ["Zr", 0.8817, 0.6826, 0.7317], ["N", 0.5344, 0.3364, 0.797], ["N", 0.8399, 0.0155, 0.6981], ["O", 0.3346, 0.6494, 0.9642], ["Zr", 0.2113, 0.7018, 0.7353], ["N", 0.2465, 0.5452, 0.7238], ["O", 0.5417, 0.6974, 0.6931], ["O", 0.1098, 0.5731, 0.8425], ["Zr", 0.6504, 0.2412, 0.7997], ["O", 0.6145, 0.3967, 0.9004], ["O", 0.0562, 0.7737, 0.8184], ["La", 0.4205, 0.3524, 0.9296], ["O", 0.9939, 0.8839, 0.9093], ["O", 0.2428, 0.2128, 0.8236], ["N", 0.0117, 0.492, 0.6516], ["O", 0.794, 0.4619, 0.7217], ["Zr", 0.4795, 0.0009, 0.7522], ["La", 0.5679, 0.3642, 0.7417], ["Zr", 0.8868, 0.3919, 0.7527], ["O", 0.3124, 0.1605, 0.961], ["O", 0.514, 0.5407, 0.9617], ["Zr", 0.4079, 0.4016, 0.8105], ["N", 0.4811, 0.7469, 0.8609], ["La", 0.297, 0.9331, 0.675], ["Zr", 0.1801, 0.0049, 0.9334], ["O", 0.4442, 0.8434, 0.9265], ["O", 0.8627, 0.0406, 0.9073], ["N", 0.679, 0.206, 0.7565], ["O", 0.1711, 0.0416, 0.6946], ["Zr", 0.959, 0.9353, 0.6838], ["O", 0.3163, 0.771, 0.7766], ["Zr", 0.2163, 0.708, 0.9405], ["Zr", 0.0894, 0.7271, 0.8616], ["Zr", 0.2233, 0.183, 0.8694], ["O", 0.0183, 0.0562, 0.6474], ["O", 0.6478, 0.309, 0.9574], ["Zr", 0.5543, 0.6165, 0.8685], ["O", 0.3525, 0.4638, 0.7742], ["O", 0.7833, 0.5883, 0.6406], ["N", 0.3171, 0.1189, 0.8987], ["La", 0.6254, 0.0781, 0.9411], ["O", 0.4073, 0.3983, 0.8593], ["N", 0.8332, 0.4412, 0.7931], ["N", 0.6756, 0.8589, 0.9607], ["N", 0.0992, 0.8168, 0.6463], ["La", 0.7931, 0.6527, 0.804], ["O", 0.1717, 0.3537, 0.6488], ["O", 0.6889, 0.7458, 0.9073], ["O", 0.9738, 0.2892, 0.7265], ["O", 0.3775, 0.1424, 0.645], ["La", 0.6062, 0.863, 0.8144], ["O", 0.1039, 0.7273, 0.7015], ["La", 0.8344, 0.492, 0.9241], ["O", 0.6094, 0.9049, 0.7602], ["O", 0.0319, 0.5472, 0.9578], ["La", 0.5035, 0.6749, 0.7426], ["La", 0.5437, 0.2298, 0.8673], ["O", 0.7627, 0.1315, 0.6455], ["Zr", 0.8184, 0.1711, 0.8727], ["N", 0.2013, 0.8653, 0.9582], ["La", 0.6197, 0.9363, 0.6752], ["Zr", 0.8344, 0.8446, 0.9406], ["Zr", 0.9622, 0.4063, 0.8197], ["La", 0.9535, 0.2661, 0.6731], ["O", 0.5013, 0.0215, 0.8003], ["N", 0.8373, 0.7174, 0.6903], ["N", 0.0247, 0.3431, 0.7838], ["Zr", 0.9983, 0.2174, 0.9345], ["O", 0.1705, 0.3306, 0.9593], ["O", 0.0475, 0.0087, 0.8558], ["N", 0.4027, 0.8641, 0.7171], ["O", 0.0133, 0.0191, 0.9586], ["O", 0.9908, 0.9079, 0.7338], ["Zr", 0.1702, 0.3626, 0.7495], ["La", 0.8518, 0.0353, 0.7469], ["Zr", 0.5081, 0.6984, 0.9384], ["O", 0.022, 0.2842, 0.8483], ["O", 0.9128, 0.6051, 0.881], ["Zr", 0.9668, 0.6424, 0.666], ["O", 0.0148, 0.6243, 0.754], ["N", 0.2057, 0.7021, 0.8964], ["Zr", 0.2054, 0.0768, 0.7383], ["N", 0.3095, 0.9077, 0.8495], ["N", 0.7573, 0.2587, 0.8399], ["O", 0.1697, 0.2669, 0.9011], ["O", 0.5532, 0.6078, 0.82], ["La", 0.0093, 0.1134, 0.8122], ["O", 0.8371, 0.6822, 0.959], ["La", 0.1859, 0.4778, 0.8799], ["O", 0.4154, 0.5502, 0.906], ["O", 0.9469, 0.3304, 0.9039], ["N", 0.4688, 0.4907, 0.6498], ["La", 0.3001, 0.264, 0.6702]]}, "structure_after_r2scan": {"lattice_angstrom": [[9.567, 5.524, 0.0], [-9.567, 5.524, 0.0], [0.0, 0.0, 46.303]], "sites_fractional": [["Ga", 0.001, 0.4901, 0.6091], ["Ga", 0.1505, 0.8197, 0.6066], ["Ga", 0.0021, 0.0022, 0.6083], ["Ga", 0.1662, 0.3338, 0.6073], ["Ga", 0.34, 0.6804, 0.6076], ["Ga", 0.3398, 0.1538, 0.6052], ["Ga", 0.4911, 0.4918, 0.6088], ["Ga", 0.6719, 0.8254, 0.6043], ["Ga", 0.493, 0.985, 0.6038], ["Ga", 0.6685, 0.3353, 0.5998], ["Ga", 0.8283, 0.6557, 0.6035], ["Ga", 0.8195, 0.1541, 0.6064], ["N", 0.164, 0.6602, 0.5925], ["N", 0.326, 0.9827, 0.5914], ["N", 0.1744, 0.1674, 0.5939], ["N", 0.3305, 0.5033, 0.5936], ["N", 0.5104, 0.8327, 0.5902], ["N", 0.4984, 0.3299, 0.592], ["N", 0.6595, 0.6542, 0.5913], ["N", 0.8346, 0.9972, 0.5923], ["N", 0.6569, 0.1608, 0.5919], ["N", 0.8395, 0.494, 0.5903], ["N", 0.9902, 0.8315, 0.5917], ["N", 0.9935, 0.3204, 0.5933], ["Ga", 0.1662, 0.6657, 0.5508], ["Ga", 0.3316, 0.9971, 0.5495], ["Ga", 0.1672, 0.1671, 0.551], ["Ga", 0.333, 0.5013, 0.5511], ["Ga", 0.5009, 0.8321, 0.549], ["Ga", 0.4987, 0.334, 0.5496], ["Ga", 0.6652, 0.6648, 0.5498], ["Ga", 0.8343, 0.9997, 0.5503], ["Ga", 0.6657, 0.1649, 0.5492], ["Ga", 0.8362, 0.5006, 0.5488], ["Ga", 0.9992, 0.8342, 0.5501], ["Ga", 0.9995, 0.3325, 0.5509], ["N", 0.0, 0.5, 0.536], ["N", 0.1667, 0.8333, 0.536], ["N", 0.0, 0.0, 0.536], ["N", 0.1667, 0.3333, 0.536], ["N", 0.3333, 0.6667, 0.536], ["N", 0.3333, 0.1667, 0.536], ["N", 0.5, 0.5, 0.536], ["N", 0.6667, 0.8333, 0.536], ["N", 0.5, 0.0, 0.536], ["N", 0.6667, 0.3333, 0.536], ["N", 0.8333, 0.6667, 0.536], ["N", 0.8333, 0.1667, 0.536], ["Ga", 0.0, 0.5, 0.4938], ["Ga", 0.1667, 0.8333, 0.4938], ["Ga", 0.0, 0.0, 0.4938], ["Ga", 0.1667, 0.3333, 0.4938], ["Ga", 0.3333, 0.6667, 0.4938], ["Ga", 0.3333, 0.1667, 0.4938], ["Ga", 0.5, 0.5, 0.4938], ["Ga", 0.6667, 0.8333, 0.4938], ["Ga", 0.5, 0.0, 0.4938], ["Ga", 0.6667, 0.3333, 0.4938], ["Ga", 0.8333, 0.6667, 0.4938], ["Ga", 0.8333, 0.1667, 0.4938], ["N", 0.1667, 0.6667, 0.48], ["N", 0.3333, 1.0, 0.48], ["N", 0.1667, 0.1667, 0.48], ["N", 0.3333, 0.5, 0.48], ["N", 0.5, 0.8333, 0.48], ["N", 0.5, 0.3333, 0.48], ["N", 0.6667, 0.6667, 0.48], ["N", 0.8333, 1.0, 0.48], ["N", 0.6667, 0.1667, 0.48], ["N", 0.8333, 0.5, 0.48], ["N", 0.0, 0.8333, 0.48], ["N", 1.0, 0.3333, 0.48], ["Ga", 0.1667, 0.6667, 0.4377], ["Ga", 0.3333, 1.0, 0.4377], ["Ga", 0.1667, 0.1667, 0.4377], ["Ga", 0.3333, 0.5, 0.4377], ["Ga", 0.5, 0.8333, 0.4377], ["Ga", 0.5, 0.3333, 0.4377], ["Ga", 0.6667, 0.6667, 0.4377], ["Ga", 0.8333, 1.0, 0.4377], ["Ga", 0.6667, 0.1667, 0.4377], ["Ga", 0.8333, 0.5, 0.4377], ["Ga", 0.0, 0.8333, 0.4377], ["Ga", 1.0, 0.3333, 0.4377], ["N", 0.0, 0.5, 0.4239], ["N", 0.1667, 0.8333, 0.4239], ["N", 0.0, 0.0, 0.4239], ["N", 0.1667, 0.3333, 0.4239], ["N", 0.3333, 0.6667, 0.4239], ["N", 0.3333, 0.1667, 0.4239], ["N", 0.5, 0.5, 0.4239], ["N", 0.6667, 0.8333, 0.4239], ["N", 0.5, 0.0, 0.4239], ["N", 0.6667, 0.3333, 0.4239], ["N", 0.8333, 0.6667, 0.4239], ["N", 0.8333, 0.1667, 0.4239], ["Ga", 0.0, 0.5, 0.3816], ["Ga", 0.1667, 0.8333, 0.3816], ["Ga", 0.0, 0.0, 0.3816], ["Ga", 0.1667, 0.3333, 0.3816], ["Ga", 0.3333, 0.6667, 0.3816], ["Ga", 0.3333, 0.1667, 0.3816], ["Ga", 0.5, 0.5, 0.3816], ["Ga", 0.6667, 0.8333, 0.3816], ["Ga", 0.5, 0.0, 0.3816], ["Ga", 0.6667, 0.3333, 0.3816], ["Ga", 0.8333, 0.6667, 0.3816], ["Ga", 0.8333, 0.1667, 0.3816], ["N", 0.1667, 0.6667, 0.3678], ["N", 0.3333, 1.0, 0.3678], ["N", 0.1667, 0.1667, 0.3678], ["N", 0.3333, 0.5, 0.3678], ["N", 0.5, 0.8333, 0.3678], ["N", 0.5, 0.3333, 0.3678], ["N", 0.6667, 0.6667, 0.3678], ["N", 0.8333, 1.0, 0.3678], ["N", 0.6667, 0.1667, 0.3678], ["N", 0.8333, 0.5, 0.3678], ["N", 0.0, 0.8333, 0.3678], ["N", 1.0, 0.3333, 0.3678], ["H", 0.3333, 1.0, 0.3457], ["H", 0.1667, 0.1667, 0.3457], ["H", 0.3333, 0.5, 0.3457], ["H", 0.5, 0.8333, 0.3457], ["H", 0.6667, 0.6667, 0.3457], ["H", 0.6667, 0.1667, 0.3457], ["H", 0.8333, 0.5, 0.3457], ["H", 0.0, 0.8333, 0.3457], ["H", 1.0, 0.3333, 0.3457], ["Ga", 0.0024, 0.5073, 0.9964], ["Ga", 0.1715, 0.8416, 0.9982], ["Ga", 0.0058, 0.01, 0.0008], ["Ga", 0.1686, 0.3399, 0.999], ["Ga", 0.3323, 0.6647, 0.0033], ["Ga", 0.3337, 0.1739, 0.0007], ["Ga", 0.504, 0.5092, 0.0013], ["Ga", 0.6715, 0.8414, 0.0006], ["Ga", 0.4986, 0.0022, 0.0096], ["Ga", 0.6659, 0.3386, 0.9958], ["Ga", 0.8347, 0.6722, 0.9996], ["Ga", 0.8396, 0.1732, 0.9985], ["N", 0.1671, 0.6726, 0.0134], ["N", 0.3335, 0.0068, 0.015], ["N", 0.1691, 0.174, 0.0146], ["N", 0.3344, 0.5005, 0.0154], ["N", 0.5001, 0.8349, 0.0152], ["N", 0.5033, 0.3394, 0.0131], ["N", 0.6713, 0.6743, 0.0148], ["N", 0.8383, 0.007, 0.0146], ["N", 0.6677, 0.1722, 0.0129], ["N", 0.8336, 0.5027, 0.0117], ["N", 0.0043, 0.8396, 0.013], ["N", 0.0027, 0.3433, 0.0132], ["Ga", 0.165, 0.6667, 0.0556], ["Ga", 0.3304, 0.0004, 0.0572], ["Ga", 0.1665, 0.168, 0.0562], ["Ga", 0.3329, 0.4983, 0.0567], ["Ga", 0.5004, 0.8315, 0.0575], ["Ga", 0.5013, 0.3343, 0.0554], ["Ga", 0.6678, 0.6675, 0.0563], ["Ga", 0.8345, 0.0012, 0.0561], ["Ga", 0.6702, 0.1708, 0.0562], ["Ga", 0.8338, 0.5002, 0.0546], ["Ga", 0.0002, 0.834, 0.0554], ["Ga", 0.0012, 0.3357, 0.0551], ["N", 0.0, 0.5, 0.0699], ["N", 0.1667, 0.8333, 0.0699], ["N", 0.0, 0.0, 0.0699], ["N", 0.1667, 0.3333, 0.0699], ["N", 0.3333, 0.6667, 0.0699], ["N", 0.3333, 0.1667, 0.0699], ["N", 0.5, 0.5, 0.0699], ["N", 0.6667, 0.8333, 0.0699], ["N", 0.5, 0.0, 0.0699], ["N", 0.6667, 0.3333, 0.0699], ["N", 0.8333, 0.6667, 0.0699], ["N", 0.8333, 0.1667, 0.0699], ["Ga", 0.0, 0.5, 0.1122], ["Ga", 0.1667, 0.8333, 0.1122], ["Ga", 0.0, 0.0, 0.1122], ["Ga", 0.1667, 0.3333, 0.1122], ["Ga", 0.3333, 0.6667, 0.1122], ["Ga", 0.3333, 0.1667, 0.1122], ["Ga", 0.5, 0.5, 0.1122], ["Ga", 0.6667, 0.8333, 0.1122], ["Ga", 0.5, 0.0, 0.1122], ["Ga", 0.6667, 0.3333, 0.1122], ["Ga", 0.8333, 0.6667, 0.1122], ["Ga", 0.8333, 0.1667, 0.1122], ["N", 0.1667, 0.6667, 0.126], ["N", 0.3333, 1.0, 0.126], ["N", 0.1667, 0.1667, 0.126], ["N", 0.3333, 0.5, 0.126], ["N", 0.5, 0.8333, 0.126], ["N", 0.5, 0.3333, 0.126], ["N", 0.6667, 0.6667, 0.126], ["N", 0.8333, 1.0, 0.126], ["N", 0.6667, 0.1667, 0.126], ["N", 0.8333, 0.5, 0.126], ["N", 0.0, 0.8333, 0.126], ["N", 1.0, 0.3333, 0.126], ["Ga", 0.1667, 0.6667, 0.1683], ["Ga", 0.3333, 1.0, 0.1683], ["Ga", 0.1667, 0.1667, 0.1683], ["Ga", 0.3333, 0.5, 0.1683], ["Ga", 0.5, 0.8333, 0.1683], ["Ga", 0.5, 0.3333, 0.1683], ["Ga", 0.6667, 0.6667, 0.1683], ["Ga", 0.8333, 1.0, 0.1683], ["Ga", 0.6667, 0.1667, 0.1683], ["Ga", 0.8333, 0.5, 0.1683], ["Ga", 0.0, 0.8333, 0.1683], ["Ga", 1.0, 0.3333, 0.1683], ["N", 0.0, 0.5, 0.1821], ["N", 0.1667, 0.8333, 0.1821], ["N", 0.0, 0.0, 0.1821], ["N", 0.1667, 0.3333, 0.1821], ["N", 0.3333, 0.6667, 0.1821], ["N", 0.3333, 0.1667, 0.1821], ["N", 0.5, 0.5, 0.1821], ["N", 0.6667, 0.8333, 0.1821], ["N", 0.5, 0.0, 0.1821], ["N", 0.6667, 0.3333, 0.1821], ["N", 0.8333, 0.6667, 0.1821], ["N", 0.8333, 0.1667, 0.1821], ["Ga", 0.0, 0.5, 0.2244], ["Ga", 0.1667, 0.8333, 0.2244], ["Ga", 0.0, 0.0, 0.2244], ["Ga", 0.1667, 0.3333, 0.2244], ["Ga", 0.3333, 0.6667, 0.2244], ["Ga", 0.3333, 0.1667, 0.2244], ["Ga", 0.5, 0.5, 0.2244], ["Ga", 0.6667, 0.8333, 0.2244], ["Ga", 0.5, 0.0, 0.2244], ["Ga", 0.6667, 0.3333, 0.2244], ["Ga", 0.8333, 0.6667, 0.2244], ["Ga", 0.8333, 0.1667, 0.2244], ["N", 0.1667, 0.6667, 0.2382], ["N", 0.3333, 1.0, 0.2382], ["N", 0.1667, 0.1667, 0.2382], ["N", 0.3333, 0.5, 0.2382], ["N", 0.5, 0.8333, 0.2382], ["N", 0.5, 0.3333, 0.2382], ["N", 0.6667, 0.6667, 0.2382], ["N", 0.8333, 1.0, 0.2382], ["N", 0.6667, 0.1667, 0.2382], ["N", 0.8333, 0.5, 0.2382], ["N", 0.0, 0.8333, 0.2382], ["N", 1.0, 0.3333, 0.2382], ["H", 0.3333, 1.0, 0.2602], ["H", 0.1667, 0.1667, 0.2602], ["H", 0.3333, 0.5, 0.2602], ["H", 0.5, 0.8333, 0.2602], ["H", 0.6667, 0.6667, 0.2602], ["H", 0.6667, 0.1667, 0.2602], ["H", 0.8333, 0.5, 0.2602], ["H", 0.0, 0.8333, 0.2602], ["H", 1.0, 0.3333, 0.2602], ["O", 0.6994, 0.8063, 0.6441], ["Zr", 0.419, 0.8561, 0.8811], ["O", 0.1154, 0.1293, 0.7642], ["Zr", 0.653, 0.6304, 0.6653], ["O", 0.2467, 0.9188, 0.7592], ["La", 0.2935, 0.5776, 0.6756], ["N", 0.6197, 0.0698, 0.8883], ["O", 0.7382, 0.7101, 0.8489], ["N", 0.8365, 0.1718, 0.9589], ["O", 0.8191, 0.978, 0.8505], ["O", 0.2641, 0.2654, 0.7184], ["O", 0.8326, 0.8882, 0.7942], ["Zr", 0.275, 0.8658, 0.8021], ["O", 0.4208, 0.1312, 0.7287], ["N", 0.3847, 0.776, 0.6448], ["N", 0.7032, 0.6131, 0.7556], ["Zr", 0.8808, 0.8533, 0.8764], ["Zr", 0.8782, 0.6718, 0.7325], ["N", 0.5754, 0.3601, 0.8061], ["N", 0.8388, 0.0031, 0.6981], ["O", 0.3297, 0.6431, 0.9638], ["Zr", 0.2232, 0.7073, 0.7371], ["N", 0.2621, 0.5467, 0.7296], ["O", 0.5411, 0.6782, 0.6957], ["O", 0.0947, 0.5435, 0.8439], ["Zr", 0.665, 0.239, 0.7989], ["O", 0.6296, 0.4028, 0.8957], ["O", 0.0686, 0.7648, 0.8153], ["La", 0.4409, 0.3494, 0.9292], ["O", 0.0023, 0.8701, 0.9143], ["O", 0.2696, 0.1824, 0.825], ["N", 0.988, 0.4658, 0.6496], ["O", 0.7923, 0.4529, 0.7217], ["Zr", 0.4937, 0.0054, 0.7501], ["La", 0.5694, 0.3646, 0.7419], ["Zr", 0.895, 0.3852, 0.7506], ["O", 0.3194, 0.1648, 0.9613], ["O", 0.5096, 0.5347, 0.9621], ["Zr", 0.4121, 0.3868, 0.8109], ["N", 0.4859, 0.738, 0.8628], ["La", 0.2998, 0.9147, 0.6725], ["Zr", 0.1876, 0.0086, 0.9334], ["O", 0.4421, 0.839, 0.9267], ["O", 0.8743, 0.0177, 0.9076], ["N", 0.6885, 0.2053, 0.7548], ["O", 0.1705, 0.0152, 0.6928], ["Zr", 0.956, 0.9199, 0.6838], ["O", 0.3328, 0.7499, 0.7793], ["Zr", 0.214, 0.7049, 0.9399], ["Zr", 0.1054, 0.7236, 0.8576], ["Zr", 0.2293, 0.1684, 0.87], ["O", 0.0195, 0.0483, 0.6474], ["O", 0.6508, 0.3294, 0.956], ["Zr", 0.5469, 0.6009, 0.8687], ["O", 0.3753, 0.4175, 0.7694], ["O", 0.7823, 0.5813, 0.6403], ["N", 0.3344, 0.1119, 0.8986], ["La", 0.6197, 0.0816, 0.939], ["O", 0.3812, 0.3951, 0.859], ["N", 0.8538, 0.4295, 0.7925], ["N", 0.6677, 0.8538, 0.9604], ["N", 0.0939, 0.8013, 0.6453], ["La", 0.7889, 0.6201, 0.8046], ["O", 0.1695, 0.3492, 0.6482], ["O", 0.7018, 0.7245, 0.9078], ["O", 0.9855, 0.2889, 0.7243], ["O", 0.3782, 0.1301, 0.6433], ["La", 0.6288, 0.847, 0.8167], ["O", 0.1343, 0.6919, 0.6964], ["La", 0.8361, 0.5395, 0.9218], ["O", 0.6219, 0.9112, 0.7626], ["O", 0.0221, 0.5507, 0.9567], ["La", 0.507, 0.6726, 0.747], ["La", 0.5525, 0.2132, 0.8648], ["O", 0.7546, 0.1137, 0.6446], ["Zr", 0.8299, 0.1427, 0.8716], ["N", 0.2104, 0.8692, 0.958], ["La", 0.6165, 0.9168, 0.6769], ["Zr", 0.8357, 0.8598, 0.9403], ["Zr", 0.9725, 0.3747, 0.8182], ["La", 0.9475, 0.2478, 0.6723], ["O", 0.4795, 0.0376, 0.7955], ["N", 0.8422, 0.7024, 0.6904], ["N", 0.0325, 0.3142, 0.7822], ["Zr", 0.0008, 0.2078, 0.9347], ["O", 0.1611, 0.3335, 0.9599], ["O", 0.0666, 0.9799, 0.8581], ["N", 0.4201, 0.8622, 0.7161], ["O", 0.0172, 0.0249, 0.9597], ["O", 0.9862, 0.8958, 0.7318], ["Zr", 0.1789, 0.348, 0.7487], ["La", 0.8591, 0.0306, 0.748], ["Zr", 0.5036, 0.6905, 0.9387], ["O", 0.0412, 0.2595, 0.8483], ["O", 0.922, 0.6755, 0.8768], ["Zr", 0.9677, 0.6261, 0.666], ["O", 0.0188, 0.6168, 0.7509], ["N", 0.2009, 0.6894, 0.8961], ["Zr", 0.2028, 0.0557, 0.7361], ["N", 0.3156, 0.886, 0.8473], ["N", 0.7674, 0.2195, 0.8362], ["O", 0.1757, 0.2422, 0.9046], ["O", 0.5299, 0.5972, 0.8168], ["La", 0.0266, 0.081, 0.813], ["O", 0.835, 0.6902, 0.9596], ["La", 0.187, 0.4572, 0.8803], ["O", 0.4191, 0.5395, 0.9074], ["O", 0.9537, 0.3068, 0.9017], ["N", 0.4702, 0.4725, 0.6496], ["La", 0.29, 0.2444, 0.6683]]}, "definitions": "The barrier for holes is the channel's valence edge less the insulator's, and that for electrons is the insulator's conduction edge less the channel's. By our own rule, the glass's valence edge passes over one filled level for every 20 anions, which in oxides usually puts it 0.2 to 0.7 eV under the highest, and with nitrogen can put it further. Its conduction edge passes over up to as many empty levels that are spread over fewer than ten atoms.", "run_times": ["r²SCAN and HSE06 on the channel's crystal (4 atoms): 11 s on 16 vCPUs (Intel Xeon).", "melt, quench and vibrations of the glass with PET-MAD, 6 runs (98 atoms): 1,452 to 1,570 s each on 4 vCPUs (AMD EPYC).", "r²SCAN relaxation of the glass in the DFT code, 6 runs (98 atoms): 128 to 1,403 s each on 16 vCPUs (AMD EPYC, Intel Xeon).", "levels of the glass in the DFT code, once with HSE06 and twice with dielectric-dependent PBE0, 6 runs (98 atoms): 231 to 624 s each on 16 vCPUs (AMD EPYC, Intel Xeon).", "melt and quench of the insulator on the channel with PET-MAD, 10 runs (278 atoms): 641 to 1,676 s each on 16 vCPUs (AMD EPYC, Intel Xeon).", "r²SCAN relaxation of the stack in the DFT code, 10 runs (368 atoms): 458 to 799 s each on 16 vCPUs (AMD EPYC, Intel Xeon)."]}